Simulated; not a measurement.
{"property": "hyperfine couplings of a paramagnetic defect, as ESR and ENDOR would see them", "host": "monoclinic HfO₂", "formula": "HfO2", "defect": "Lu on a site of Hf next to Ta on a site of Hf", "symbol": "Lu_Hf–Ta_Hf", "charge": 1, "spin_S": "1/2", "method": "Every coupling is calculated by DFT, and not measured, in the plane-wave PAW program VASP 6.6.1 (a patched build), with the tensors as in Szász, Hornos, Marsman and Gali (Phys. Rev. B 88, 075202). Each is under its method's name: the screened hybrid HSE06; DD-PBE0, an unscreened hybrid with a share of 1/ε∞ = 0.22 of exact exchange (with ε∞ from r²SCAN in our DFT code); the meta-GGA r²SCAN; or the GGA PBEsol. With less exact exchange a trapped carrier tends to spread further. The cell has 144 sites, on r²SCAN's lattice from our DFT code, with the Γ point alone, a cutoff of 400 eV and the PAW files Hf_sv, Lu, O and Ta_sv_GW. The starting structure and the spin came from an earlier search over sites, shapes and spins, in r²SCAN and HSE06 in our DFT code. HSE06 relaxed it at that spin, aiming at forces under 0.05 eV/Å. Each method was then made self-consistent at that one structure and spin, from HSE06's orbitals. The contact term includes VASP's perturbative term for the core's polarisation at O, which VASP finds with a GGA's potential in every method. It leaves out the frozen core's polarisation at Hf, Lu and Ta. No quadrupole coupling is given for Lu, Ta and Hf, as the field gradient there depends too much on the PAW file or on spin–orbit coupling. The calculation is scalar-relativistic, with no spin–orbit coupling, and so has no g shift and no orbital term. It has no vibrations either. Nuclear spins, moments and abundances are from EasySpin's table, after Stone (IAEA INDC(NDS)-0658 and 0650).", "lab_check": "For nuclei other than transition-metal guests' own, the method passed its check against 73 measured couplings of 45 centres: HSE06's median error in a coupling's size was 7%, with 65 within 30%. DD-PBE0's was 7%, r²SCAN's 10% and PBEsol's 19%. HSE06's median error in 16 measured quadrupole couplings' sizes was 8%, and 58 of 71 centres had the point group of their source's model. Signs weren't checked, and many of the measured values were read from abstracts or from others' tables. Another 8 measured centres have no finished calculation.", "known_error": "In tests in HSE06 on a few centres, the largest coupling of the atom with the most spin changed by up to 7% in a cell twice as large (5 centres, in SiC, AlN, Si₃N₄ and HfO₂), by up to 3% with a higher cutoff and finer grids (9 centres), and by under 1% when relaxed further (10). In the first two of those tests, weaker couplings changed by up to 11% and 6%. All of those were at the Γ point. For five more centres in smaller cells of InGaZnO₄, In₂O₃ and ZnO, three of them at a mean-value point, the higher cutoff and finer grids changed none by over 4%. In narrower gaps the spin reaches further, and the errors are larger: for Se⁺ in Si, in PBEsol, 512 sites on a mesh changed the nearest Si's coupling by about 20%, and a weaker one by over a factor of two. Each PAW file was tested on a few small radicals or free ions, against all-electron X2C in PySCF in the same functional, with the coupling's operator by our own code. Each isotope below has VASP's error in a for the worst test with s-like spin, and for the worst with pure p or d spin, whose a comes from polarisation alone, where there was such a test. Those errors are percentages of the all-electron HSE06 value, and a positive one lies on the side away from zero. With p or d spin, much of r²SCAN's and PBEsol's difference from HSE06 in a is this error in the core's treatment, so b and the atoms' spins compare the functionals more fairly. The field gradients weren't tested in that way. Quadrupole couplings of B, Zn, Ga, Ge and In may be somewhat off. Searching 61 defects again, with three times the random moves, found a lower state at 7 of their 183 stable charges (4%).", "definitions": "Couplings are for H = S·A·I, with the state's whole spin S, and include the sign of the isotope's magnetic moment. The isotropic part a is the contact term. The axial part b is half of the dipolar principal value of largest size, so an axial tensor has a + 2b along its axis and a − b across it. At g = 2, 28.0 MHz splits a line by 1 mT. Vzz is the electric field gradient's principal value of largest size, and η is |Vxx − Vyy|/|Vzz|. In the methods other than HSE06, b and Vzz are from the principal values whose axes lie nearest to HSE06's. An atom's spin is the net spin, in electrons, of all the space that is nearer to it than to any other atom, so a vacancy's is shared among its neighbours. The parts by angular momentum are those within its PAW sphere, which misses much of a diffuse orbital and can take in some of a neighbour's. Places are in Å from the defect's middle. They and the axes are in the Cartesian frame of the primitive cell below. A small v is a vacancy.", "notes": ["No a is given in r²SCAN for Ta. In the other methods it may be well off too, through the PAW file. "], "structure_in_HSE06": {"in_words": "One Lu lies on a 7-fold site of Hf, with 7 O at 2.15 to 2.33 Å. One Ta lies on a 7-fold site of Hf, with 7 O at 1.91 to 2.21 Å. Those two atoms are 3.96 Å apart.", "atoms_as_element_x_y_z_spin": ["Lu -1.44 -1.34 0.20 0.00", "Ta 1.44 1.34 -0.20 0.00", "O -0.16 0.33 -0.43 0.02", "O 0.32 2.79 0.47 0.00", "O 0.75 1.95 -2.04 0.00", "O 2.97 2.41 -1.13 0.00", "O 2.07 -0.11 1.16 0.01", "O 0.39 -2.40 0.58 0.00", "O 2.55 2.32 1.40 0.00", "O -2.15 -2.83 -1.24 0.00", "O 2.50 -0.19 -1.39 0.00", "O -2.57 -2.86 1.47 0.01", "O -3.01 -0.11 1.30 0.01", "O -2.57 -0.20 -1.44 0.00", "O -0.60 -0.57 2.23 0.81"]}, "spin_on_all_atoms_by_element": {"HSE06": {"Hf": -0.03, "Lu": 0.0, "O": 1.04, "Ta": 0.0}, "DD-PBE0": {"Hf": -0.03, "Lu": 0.0, "O": 1.04, "Ta": 0.0}, "r²SCAN": {"Hf": -0.04, "Lu": 0.0, "O": 1.04, "Ta": 0.0}, "PBEsol": {"Hf": -0.04, "Lu": 0.01, "O": 1.04, "Ta": 0.0}}, "isotopes": {"¹⁷⁵Lu": {"I": "7/2", "γ/2π_MHz/T": 4.862, "Q_barn": 3.49, "natural_abundance_percent": 97.41, "tests_on_radicals": {"with pure d spin": "none", "with s-like spin": {"all_electron_a_in_HSE06_MHz": 5765, "VASP's_error_percent": {"HSE06": 9, "r²SCAN": 11, "PBEsol": 10}}, "VASP's_error_in_b_in_HSE06_percent": 13}}, "¹⁸¹Ta": {"I": "7/2", "γ/2π_MHz/T": 5.163, "Q_barn": 3.17, "natural_abundance_percent": 99.988, "tests_on_radicals": {"with pure d spin": {"all_electron_a_in_HSE06_MHz": -978, "VASP's_error_percent": {"HSE06": 28, "r²SCAN": 41, "PBEsol": 19}}}}, "¹⁷O": {"I": "5/2", "γ/2π_MHz/T": -5.774, "Q_barn": -0.0256, "natural_abundance_percent": 0.038, "tests_on_radicals": {"with s-like spin": {"all_electron_a_in_HSE06_MHz": -275, "VASP's_error_percent": {"HSE06": 3, "r²SCAN": 15, "PBEsol": 6}}, "with pure p spin": {"all_electron_a_in_HSE06_MHz": -58.8, "VASP's_error_percent": {"HSE06": 5, "r²SCAN": 69, "PBEsol": 19}}, "VASP's_error_in_b_in_HSE06_percent": 2}}, "¹⁷⁷Hf": {"I": "7/2", "γ/2π_MHz/T": 1.728, "Q_barn": 3.37, "natural_abundance_percent": 18.6, "tests_on_radicals": {"with pure d spin": "none", "with s-like spin": {"all_electron_a_in_HSE06_MHz": 511, "VASP's_error_percent": {"HSE06": 10, "r²SCAN": 10, "PBEsol": 12}}, "VASP's_error_in_b_in_HSE06_percent": -7}}}, "about_the_shells": "No symmetry was imposed on the runs. The approximate point group has those of the crystal's operations that keep the nearby atoms within 0.07 Å (0.2 Å in a flexible network, if its bonds match), and the main spins and their couplings within 15%, in HSE06 or on a mesh if one was run. Spins and tensors are averaged over it, since the supercell and its k-point often have less symmetry than the defect. Where they split like nuclei by more than that, the group found is too low. A shell is the nuclei of one element that lie about as far from the defect's middle and whose principal values match within about 5% of the largest, by symmetry or by chance. Its values are their mean, and its place, neighbours and axis are those of one of them. Only the defect's own atoms, those with the most spin and the most strongly coupled are given, and none that lies nearly as close to the defect's image in the next cell. The values are for one frozen structure, whose spin can be gathered on fewer atoms than ESR finds. A real centre that hops or tunnels between like distortions shows their average, and one on another of the host's sites may differ.", "approximate_point_group": "C1", "shells": [{"nucleus": "¹⁷⁵Lu", "count": 1, "role": "the defect's own", "place_Å": "-1.44 -1.34 0.20", "from_the_nearest_atom_with_the_most_spin_Å": 2.33, "neighbours": "7 O at 2.15 to 2.33 Å", "spin_on_each_atom": {"HSE06": -0.003, "DD-PBE0": -0.003, "r²SCAN": 0.004, "PBEsol": 0.006}, "spin_in_its_sphere_in_HSE06": {"s": -0.001, "p": -0.001, "d": -0.006, "f": 0.003}, "isotropic_a_MHz": {"HSE06": -22.7, "DD-PBE0": -22.1, "r²SCAN": -14.8, "PBEsol": -14.0}, "axial_b_MHz": {"HSE06": -0.83, "DD-PBE0": -0.73, "r²SCAN": 0.48, "PBEsol": 0.98}, "principal_values_in_HSE06_MHz": [-24.3, -22.4, -21.3], "axis_of_b_in_HSE06": "0.31 0.66 0.69"}, {"nucleus": "¹⁸¹Ta", "count": 1, "role": "the defect's own", "place_Å": "1.44 1.34 -0.20", "from_the_nearest_atom_with_the_most_spin_Å": 3.71, "neighbours": "7 O at 1.91 to 2.21 Å", "spin_on_each_atom": {"HSE06": -0.001, "DD-PBE0": -0.001, "r²SCAN": -0.002, "PBEsol": -0.002}, "spin_in_its_sphere_in_HSE06": {"s": -0.001, "d": -0.001}, "isotropic_a_MHz": {"HSE06": -3.06, "DD-PBE0": -3.05, "PBEsol": -5.3}, "axial_b_MHz": {"HSE06": 0.17, "DD-PBE0": 0.16, "r²SCAN": 0.09, "PBEsol": 0.07}, "principal_values_in_HSE06_MHz": [-3.37, -3.1, -2.72]}, {"nucleus": "¹⁷O", "count": 1, "role": "the one with the most spin in HSE06", "place_Å": "-0.60 -0.57 2.23", "neighbours": "2 Hf at 2.14 to 2.16 Å and 1 Lu at 2.33 Å", "spin_on_each_atom": {"HSE06": 0.805, "DD-PBE0": 0.783, "r²SCAN": 0.644, "PBEsol": 0.463}, "spin_in_its_sphere_in_HSE06": {"s": 0.011, "p": 0.642}, "isotropic_a_MHz": {"HSE06": -44.4, "DD-PBE0": -41.5, "r²SCAN": -76.6, "PBEsol": -17.5}, "core's_part_of_a_in_HSE06_MHz": 101, "axial_b_MHz": {"HSE06": -119, "DD-PBE0": -117, "r²SCAN": -97.1, "PBEsol": -67.7}, "principal_values_in_HSE06_MHz": [-283, 75.3, 74.8], "axis_of_b_in_HSE06": "0.52 0.74 -0.42", "quadrupole_coupling_eQVzz/h_MHz": {"HSE06": -14.4, "DD-PBE0": -14.0, "r²SCAN": -11.3, "PBEsol": -7.53}, "η_in_HSE06": 0.27}, {"nucleus": "¹⁷O", "count": 1, "place_Å": "-0.16 1.91 3.07", "from_the_nearest_atom_with_the_most_spin_Å": 2.65, "neighbours": "3 Hf at 2.06 to 2.16 Å", "spin_on_each_atom": {"HSE06": 0.07, "DD-PBE0": 0.076, "r²SCAN": 0.09, "PBEsol": 0.09}, "spin_in_its_sphere_in_HSE06": {"s": 0.002, "p": 0.063}, "isotropic_a_MHz": {"HSE06": -11.8, "DD-PBE0": -11.6, "r²SCAN": -15.4, "PBEsol": -6.99}, "core's_part_of_a_in_HSE06_MHz": 10.1, "axial_b_MHz": {"HSE06": -12.0, "DD-PBE0": -12.9, "r²SCAN": -14.8, "PBEsol": -14.0}, "principal_values_in_HSE06_MHz": [-35.9, 0.31, 0.17], "axis_of_b_in_HSE06": "-0.18 0.83 0.53", "quadrupole_coupling_eQVzz/h_MHz": {"HSE06": -1.03, "DD-PBE0": -1.12, "r²SCAN": -1.29, "PBEsol": -1.15}, "η_in_HSE06": 1.0}, {"nucleus": "¹⁷O", "count": 1, "place_Å": "-0.19 -3.12 3.15", "from_the_nearest_atom_with_the_most_spin_Å": 2.74, "neighbours": "3 Hf at 2.03 to 2.16 Å", "spin_on_each_atom": {"HSE06": 0.061, "DD-PBE0": 0.066, "r²SCAN": 0.082, "PBEsol": 0.086}, "spin_in_its_sphere_in_HSE06": {"s": 0.002, "p": 0.055}, "isotropic_a_MHz": {"HSE06": -10.3, "DD-PBE0": -9.92, "r²SCAN": -13.8, "PBEsol": -5.91}, "core's_part_of_a_in_HSE06_MHz": 9.0, "axial_b_MHz": {"HSE06": -10.7, "DD-PBE0": -11.4, "r²SCAN": -13.6, "PBEsol": -13.4}, "principal_values_in_HSE06_MHz": [-31.7, 0.61, 0.22], "axis_of_b_in_HSE06": "-0.43 0.90 0.00", "quadrupole_coupling_eQVzz/h_MHz": {"HSE06": -1.34, "DD-PBE0": -1.38, "r²SCAN": -1.45, "PBEsol": -1.29}, "η_in_HSE06": 0.77}, {"nucleus": "¹⁷⁷Hf", "count": 1, "place_Å": "1.15 -1.79 2.42", "from_the_nearest_atom_with_the_most_spin_Å": 2.14, "neighbours": "7 O at 2.03 to 2.29 Å", "spin_on_each_atom": {"HSE06": -0.014, "DD-PBE0": -0.014, "r²SCAN": -0.014, "PBEsol": -0.01}, "spin_in_its_sphere_in_HSE06": {"s": -0.001, "p": -0.001, "d": -0.014}, "isotropic_a_MHz": {"HSE06": -18.2, "DD-PBE0": -17.7, "r²SCAN": -17.0, "PBEsol": -12.4}, "axial_b_MHz": {"HSE06": -0.81, "DD-PBE0": -0.77, "r²SCAN": -0.66, "PBEsol": -0.4}, "principal_values_in_HSE06_MHz": [-19.8, -17.9, -16.9], "axis_of_b_in_HSE06": "0.82 -0.56 -0.09"}, {"nucleus": "¹⁷⁷Hf", "count": 1, "place_Å": "-1.97 0.96 2.90", "from_the_nearest_atom_with_the_most_spin_Å": 2.16, "neighbours": "7 O at 2.06 to 2.18 Å", "spin_on_each_atom": {"HSE06": -0.013, "DD-PBE0": -0.013, "r²SCAN": -0.014, "PBEsol": -0.01}, "spin_in_its_sphere_in_HSE06": {"p": -0.001, "d": -0.013}, "isotropic_a_MHz": {"HSE06": -16.8, "DD-PBE0": -16.4, "r²SCAN": -15.8, "PBEsol": -11.8}, "axial_b_MHz": {"HSE06": -0.72, "DD-PBE0": -0.69, "r²SCAN": -0.54, "PBEsol": -0.31}, "principal_values_in_HSE06_MHz": [-18.2, -16.6, -15.5], "axis_of_b_in_HSE06": "-0.56 0.77 0.29"}, {"nucleus": "¹⁷O", "count": 1, "place_Å": "-0.16 0.33 -0.43", "from_the_nearest_atom_with_the_most_spin_Å": 2.85, "neighbours": "1 Ta at 1.91 Å, 1 Hf at 2.19 Å and 1 Lu at 2.20 Å", "spin_on_each_atom": {"HSE06": 0.025, "DD-PBE0": 0.026, "r²SCAN": 0.036, "PBEsol": 0.04}, "spin_in_its_sphere_in_HSE06": {"s": 0.001, "p": 0.023}, "isotropic_a_MHz": {"HSE06": -5.52, "DD-PBE0": -5.38, "r²SCAN": -7.59, "PBEsol": -4.07}, "core's_part_of_a_in_HSE06_MHz": 3.73, "axial_b_MHz": {"HSE06": -4.58, "DD-PBE0": -4.83, "r²SCAN": -6.3, "PBEsol": -6.46}, "principal_values_in_HSE06_MHz": [-14.7, -1.11, -0.79], "axis_of_b_in_HSE06": "-0.30 0.01 0.95", "quadrupole_coupling_eQVzz/h_MHz": {"HSE06": 1.02, "DD-PBE0": 0.98, "r²SCAN": 0.88, "PBEsol": 0.68}, "η_in_HSE06": 0.65}], "agreement_between_methods": {"about": "Each is against HSE06. The overlap is 1 − Σ|s − s′|/Σ(|s| + |s′|) over all atoms, and is 1 where their spins are the same. The counts and the mean are over the shells above that have a principal value of 5 MHz or more in HSE06, and the mean is of the changes' sizes, in the principal value whose axis lies nearest to that of HSE06's largest. DD-PBE0 has nearly HSE06's share of exact exchange in this host, so their agreement is little test.", "DD-PBE0": {"overlap_of_the_atoms'_spins": 0.98, "shells_with_the_same_sign_of_a": "7 of 7", "same_strongest_shell": true, "mean_change_in_the_largest_principal_value_percent": 3}, "r²SCAN": {"overlap_of_the_atoms'_spins": 0.84, "shells_with_the_same_sign_of_a": "7 of 7", "same_strongest_shell": true, "mean_change_in_the_largest_principal_value_percent": 22}, "PBEsol": {"overlap_of_the_atoms'_spins": 0.66, "shells_with_the_same_sign_of_a": "7 of 7", "same_strongest_shell": true, "mean_change_in_the_largest_principal_value_percent": 26}}, "host_crystal": {"space_group": "P2_1/c", "primitive_cell_Å": ["5.1136 0.0000 -0.0068", "0.0000 5.1816 0.0000", "-0.8647 0.0000 5.2237"], "supercell_matrix": [[-1, 2, -1], [1, 2, 1], [2, -1, -1]], "nearest_image_Å": 12.4}, "run_times": ["a rough start in PBEsol or PBEsol+U, an HSE06 relaxation, and the couplings in HSE06 and then in the three other methods, in VASP (144 atoms): 11,905 s on 16 vCPUs (Intel Xeon)."]}